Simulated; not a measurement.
{"formula": "BaLa2Te4", "space_group": "Cmcm", "property": "surface energy and band edges", "of": {"face": "(0 0 1)", "termination": "half a plane of BaTe, with Te at 2.06 Å beneath it as cut"}, "method": {"name": "r²SCAN+rVV10 on a slab, with HSE06 for the band edges that are marked so", "program": "dft", "known_error": "In our tests on ten faces, ionisation energies were on average 0.4 eV off in HSE06 and 0.8 in r²SCAN, and up to 1.1 and 1.7 too low (MgO), and seven faces' affinities 0.3 and 0.4 eV off on average, and up to 0.9 and 1.2; the surface energy is untested."}, "notes": ["The band edges are the crystal's own, and leave out the face's states in the gap.", "The cut leaves half of one plane on each side, and a face that ends in a whole plane can have very different values.", "The slab is bare and stoichiometric. A learned potential (PET-OMat) chose its cut and starting positions, from which r²SCAN+rVV10 relaxed it, with its middle held. A reconstruction may have been missed.", "The remaining notes are on the crystal's structure and ground state.", "Without spin–orbit coupling, a narrow gap in r²SCAN+rVV10 of a compound of Sb, Te, Hg or Tl can be too wide as well as too narrow.", "With spin–orbit coupling a gap in r²SCAN+rVV10 is usually too narrow, so it needn't be nearer the real one than the gap without."], "values": {"surface_energy_J_per_m2": 0.55, "ionisation_energy_eV": 5.34, "electron_affinity_eV": 4.27, "ionisation_energy_hse06_eV": 5.5, "electron_affinity_hse06_eV": 4.2, "gap_at_face_eV": 0.73, "filled_surface_states_above_valence_top_eV": 0.34, "tensile_surface_stress_averaged_over_directions_N_per_m": -0.1, "outer_atoms_move_out_from_slab_middle_A": {"Te": 0.14, "Ba": -0.62}}, "structure": {"cell": {"a": 4.644, "b": 15.161, "c": 15.645}, "sites": [["Ba", "4c", 0, 0.1117, 0.25], ["La", "8f", 0, 0.3654, 0.0671], ["Te", "4a", 0, 0, 0], ["Te", "4c", 0, 0.4468, 0.25], ["Te", "8f", 0, 0.2707, 0.6182]], "relaxed_in": "r²SCAN+rVV10", "starting_structure": "a calculated one from the Alexandria database", "slab": {"atoms": 56, "thickness_A": 31.3, "surface_cell": {"a": 4.64, "b": 15.16, "gamma": 90.0}}}, "ground_state": {"method": "r²SCAN+rVV10", "program": "dft", "energy_above_hull_meV_per_atom": 46, "magnetic_order": "none"}, "notes_on_the_results": {"notes": ["The cut breaks 5.7 Ba–Te (3.58 Å) and 2.8 La–Te (3.12 Å) bonds per nm², besides 2.8 Ba–Te (4.26 Å) contacts, for the two new faces together.", "The values leave out spin–orbit coupling, which takes the crystal's gap from 1.07 to 0.88 eV, and can move both band edges.", "Another cut of this face gives 0.49 J/m², as the mean of its two sides.", "The remaining notes are on the crystal's structure and ground state.", "The crystal lies 46 meV per atom above another structure of this formula, one built by analogy in space group I-42d."]}, "run_times": {"this_property": ["The learned potential PET-OMat, first guess at the structure, which DFT may not use (14 atoms): 8 s on 4 vCPUs (Intel Xeon).", "The learned potential PET-OMat, screening and relaxations of candidate slabs, 3 runs (at most 128 atoms): from 78 s (1 face) to 6.5 min (13 faces) on 16 vCPUs (AMD EPYC), summing to 9.1 min.", "r²SCAN+rVV10 single point, 15 runs: from 17 s (14 atoms, 44 k-points) to 4.0 min (112 atoms, 4 k-points, cell with vacuum) on 16 vCPUs (Intel Xeon), summing to 14 min.", "r²SCAN+rVV10 single point, 3 runs (14 atoms): from 33 s (16 k-points, cell with vacuum) to 41 s (32 k-points) on 4 vCPUs (Intel Xeon), summing to 1.8 min.", "r²SCAN+rVV10 relaxation in a fixed cell, 8 runs (cell with vacuum): from 18 s (14 atoms, 16 k-points, 5 steps) to 4.5 min (112 atoms, 4 k-points, 7 steps) on 16 vCPUs (Intel Xeon), summing to 15 min.", "r²SCAN+rVV10 single point with band energies, 4 runs (cell with vacuum): from 1.9 min (28 atoms, 28 k-points, bands at 26 k-points) to 8.7 min (112 atoms, 4 k-points, bands at 12 k-points) on 16 vCPUs (Intel Xeon), summing to 22 min.", "r²SCAN+rVV10 single point with band energies, 2 runs (14 atoms, bands at 1 k-point): 17 s (12 k-points) and 37 s (48 k-points) on 4 vCPUs (Intel Xeon).", "HSE06 single point with band energies (14 atoms, 24 k-points, bands at 1 k-point): 24 s on 32 vCPUs (Intel Xeon).", "HSE06 single point, 4 runs (cell with vacuum): from 86 s (14 atoms, 16 k-points) to 3.4 min (28 atoms, 8 k-points) on 16 vCPUs (Intel Xeon), summing to 8.7 min.", "Together these used 19 vCPU-hours.", "These runs were for 4 cuts of its faces together."]}}